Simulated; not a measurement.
{"formula": "CdSnF6", "space_group": "R-3", "property": "Seebeck coefficient against doping and temperature", "of": {"carriers": "electrons"}, "method": {"name": "Boltzmann equation at a constant relaxation time, on r²SCAN's bands with spin–orbit coupling", "program": "The DFT code and BoltzTraP2 26.3.1", "known_error": "In our only tests with gaps over 1 eV in r²SCAN, on three oxides and TiCoSb, whose gaps reach 2.2 eV, it fell short of all 14 measured coefficients, typically by a third."}, "notes": ["BoltzTraP2 interpolated the bands from 166 k-points that symmetry leaves distinct, and misses further points near the edges by about 1 meV.", "Each mass is that of one parabolic band with as many electrons and the same conductivity or Seebeck coefficient.", "The values without an axis are for grains of all orientations side by side.", "While one sign of carrier conducts, the coefficient depends on how the relaxation time changes with energy, and not on its length. The second set of values has scattering in proportion to the density of states, which in doped crystals missed measurements by more, nearly always falling short, and sometimes had the wrong sign.", "The highest power factor is sought among the dopings of 10¹⁷ to 10²¹ per cm³ that give the coefficient the carriers' own sign, and leave the Fermi level within 0.5 eV of the gap.", "Doping only moves the Fermi level in the static crystal's bands, which is crude at 10²¹ per cm³. Phonon drag and polarons are left out, and whether the crystal can be so doped or so heated isn't calculated.", "The remaining notes are on the crystal's structure and ground state.", "The gap of a halide in r²SCAN is typically 25 to 35% too narrow, by our tests."], "caution": "Some of these results are doubtful; see the notes after them.", "structure": {"cell": {"a": 5.287, "c": 14.849}, "sites": [["Cd", "3a", 0, 0, 0], ["Sn", "3b", 0, 0, 0.5], ["F", "18f", 0.0158, 0.3109, 0.5775]], "relaxed_in": "r²SCAN", "starting_structure": "a calculated one from the Materials Project"}, "values": {"net_doping_per_cm3": [1e+18, 1e+19, 1e+20, 1e+21], "seebeck_coefficient_microvolt_per_K": {"300 K": [-412, -220, -72, null], "600 K": [-502, -306, -130, null], "900 K": [-555, -358, -172, null]}, "seebeck_coefficient_with_scattering_by_density_of_states_microvolt_per_K": {"300 K": [-363, -178, -48, null], "600 K": [-454, -260, -94, null], "900 K": [-507, -311, -131, null]}, "seebeck_coefficient_by_axis_microvolt_per_K": {"a": {"300 K": [-412, -220, -72, null], "600 K": [-502, -306, -130, null], "900 K": [-555, -358, -172, null]}, "c": {"300 K": [-412, -220, -72, null], "600 K": [-502, -306, -130, null], "900 K": [-555, -358, -173, null]}}, "conductivity_over_relaxation_time_1e18_per_ohm_m_s": {"300 K": [0.053, 0.52, 5.1, null], "600 K": [0.052, 0.52, 5.1, null], "900 K": [0.051, 0.51, 5.0, null]}, "conductivity_over_relaxation_time_by_axis_1e18_per_ohm_m_s": {"a": {"300 K": [0.05, 0.5, 4.9, null], "600 K": [0.05, 0.49, 4.9, null], "900 K": [0.049, 0.49, 4.8, null]}, "c": {"300 K": [0.057, 0.57, 5.5, null], "600 K": [0.056, 0.56, 5.5, null], "900 K": [0.055, 0.55, 5.4, null]}}, "fermi_level_above_the_conduction_band_bottom_eV": {"300 K": [-0.06, 0.01, 0.14, null], "600 K": [-0.17, -0.05, 0.13, null], "900 K": [-0.31, -0.12, 0.1, null]}, "conductivity_mass_in_electron_masses": {"300 K": [0.54, 0.54, 0.55, null], "600 K": [0.55, 0.55, 0.56, null], "900 K": [0.56, 0.56, 0.57, null]}, "seebeck_mass_in_electron_masses": {"300 K": [0.53, 0.53, 0.54, null], "600 K": [0.53, 0.53, 0.54, null], "900 K": [0.54, 0.54, 0.54, null]}, "highest_power_factor_over_relaxation_time_1e10_W_per_m_K2_s": {"300 K": 3.1, "600 K": 8.5, "900 K": 15}, "doping_at_that_power_factor_per_cm3": {"300 K": 4e+19, "600 K": 1e+20, "900 K": 2e+20}, "seebeck_coefficient_at_that_power_factor_microvolt_per_K": {"300 K": -129, "600 K": -132, "900 K": -133}, "gap_of_these_bands_eV": 4.88}, "ground_state": {"method": "r²SCAN", "program": "dft", "energy_above_hull_meV_per_atom": 0, "magnetic_order": "none"}, "notes_on_the_results": {"notes": ["The bands have a gap of 4.88 eV, against a gap of 4.89 eV without spin–orbit coupling.", "Within 0.3 eV of their bottom, the conduction bands have minima at Γ (one valley).", "A null Seebeck coefficient at one doping is where the Fermi level would lie over 0.5 eV beyond the gap, which wasn't calculated."]}, "run_times": {"this_property": ["r²SCAN+SOC single point with band energies, 3 runs (8 atoms, 98 k-points): from 7 s (bands at 19 k-points) to 13 s (bands at 119 k-points) on 16 vCPUs (AMD EPYC), summing to 29 s.", "BoltzTraP2, band interpolation and Boltzmann transport (8 atoms, 12 bands, 166 irreducible k-points): 9 s on 4 vCPUs (AMD EPYC).", "BoltzTraP2, band interpolation and search for valleys (8 atoms, 12 bands, 166 irreducible k-points): 3 s on 4 vCPUs (AMD EPYC).", "Together these used 8.5 vCPU-minutes."]}}